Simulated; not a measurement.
{"formula": "CaMg3O4", "space_group": "Cmmm", "property": "dielectric response", "method": {"name": "r²SCAN perturbation theory, at 0 K", "program": "dft", "known_error": "In our tests against measurements, in r²SCAN, electronic permittivities of main-group and closed-shell compounds were typically 4% too high (65 crystals), and static ones under 20 were 4% off (85, mostly measured at room temperature)."}, "notes": ["The indices and the reflectance, at normal incidence, hold well below the gap and above the vibrations, and the polarisability is by Clausius and Mossotti's relation. A single permittivity is a mean over directions, and the single index and the reflectance follow from the mean electronic permittivity. The principal indices are listed lowest first, and the birefringence is their spread.", "Tensors have x along a and y in the plane of a and b, and a Born tensor is that of the atom at its site's listed position, with a row for each direction of the field. An element's sites are numbered in the structure's order.", "The listed frequencies are harmonic, at Γ and transverse, with each degenerate set given once. Stability away from Γ wasn't calculated.", "The remaining notes are on the crystal's structure and ground state.", "The gap in r²SCAN is typically 20 to 30% too narrow, by our tests."], "values": {"static_permittivity": 13.1, "electronic_permittivity": 3.24, "ionic_permittivity": 9.82, "refractive_index": 1.8, "principal_refractive_indices": [1.798, 1.8, 1.8], "birefringence": 0.002, "reflectance_below_the_gap": 0.082, "electronic_polarisability_Å3_per_formula_unit": 8.53, "static_permittivity_tensor": [[13.1, 0, 0], [0, 13.1, 0], [0, 0, 13.0]], "electronic_permittivity_tensor": [[3.24, 0, 0], [0, 3.23, 0], [0, 0, 3.24]], "born_charges_e": [{"site": "Ca", "mean": 2.27, "tensor": [[2.26, 0, 0], [0, 2.24, 0], [0, 0, 2.33]]}, {"site": "Mg1", "mean": 2.05, "tensor": [[2.12, 0, 0], [0, 2.04, 0], [0, 0, 2.0]]}, {"site": "Mg2", "mean": 2.04, "tensor": [[2.03, 0.08, 0], [0.08, 2.06, 0], [0, 0, 2.03]]}, {"site": "O1", "mean": -2.12, "tensor": [[-2.17, 0, 0], [0, -2.02, 0], [0, 0, -2.16]]}, {"site": "O2", "mean": -2.09, "tensor": [[-2.05, 0, 0], [0, -2.18, 0], [0, 0, -2.04]]}], "infrared_active_frequencies_cm-1": [208, 238, 243, 266, 281, 288, 293, 303, 405, 442, 443, 485, 500, 538], "permittivity_that_each_adds": [0.04, 0.01, 0.04, 0.74, 1.23, 2.68, 1.33, 1.86, 0.4, 0.6, 0.67, 0.11, 0.0, 0.09], "other_optical_frequencies_cm-1": [216, 242, 266, 410, 429, 499, 592], "highest_polar_longitudinal_frequency_cm-1": 682}, "structure": {"cell": {"a": 6.194, "b": 8.747, "c": 3.089}, "sites": [["Ca", "2a", 0, 0, 0], ["Mg", "2b", 0.5, 0, 0], ["Mg", "4f", 0.25, 0.25, 0.5], ["O", "4h", 0.268, 0, 0.5], ["O", "4i", 0, 0.2588, 0]], "relaxed_in": "r²SCAN", "starting_structure": "a calculated one from the Alexandria database"}, "ground_state": {"method": "r²SCAN", "program": "dft", "energy_above_hull_meV_per_atom": 97, "magnetic_order": "none"}, "notes_on_the_results": {"notes": ["Of the 9.82 that the ions add to the mean permittivity, 2.68 comes from the vibration at 288 cm⁻¹ (kinetic energy 51% O and 49% Mg), 1.86 from that at 303 cm⁻¹ (64% O and 36% Mg) and 1.33 from that at 293 cm⁻¹ (61% O and 30% Mg). The lowest vibration that adds 0.1 or more is at 266 cm⁻¹ (91% Mg), and adds 0.74. The polar vibrations' mean frequency, weighted by what each adds and taken over inverse squares, is 306 cm⁻¹.", "The lowest optical vibration's kinetic energy is 66% Mg and 31% Ca, and the highest one's 100% O.", "The structure's symmetry forbids piezoelectricity."]}, "run_times": {"this_property": ["r²SCAN DFPT Γ-point phonons, permittivity and Born charges with their ground state (8 atoms, 120 k-points, further k-points of its own for the field's response): 20 s on 4 vCPUs (Intel Xeon 6975P-C)."]}}